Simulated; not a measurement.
{"formula": "YScSe3", "space_group": "C2/m", "property": "point defect", "of": {"defect": "interstitial Sc"}, "method": {"name": "HSE06 supercell at one k-point, with the atoms held where r²SCAN+rVV10 left them after a search in PBEsol, and corrected for its size", "program": "VASP 6.6.1, with our DFT code for the band gap and the permittivities, and pydefect 0.10.1 for the correction"}, "notes": ["Charges from +3 to +1 were calculated, in a supercell of 50 atoms whose images lie 11.0 Å apart. There, at one mean-value k-point, away from Γ, VASP relaxed seven defect structures with PBEsol, and then, with r²SCAN+rVV10, the best at each charge that the defect held. A relaxation stops, often at its first step in the second functional, once it is predicted to gain under 4 meV more in the first or 8 meV in the second, and that gain is counted. One that runs out of steps may have up to 50 meV left. The size correction (after Kumagai and Oba) uses a static permittivity of 18 to 26 by axis.", "Each charge's spin was chosen at a k-point that splits degenerate levels, and in PBEsol unless another came close there, so a higher one may be the true one. Only its likeliest places were calculated, so a lower one may have been missed. Only the nearest neighbours are listed, so longer bonds may be left out."], "caution": "Some of these results are doubtful; see the notes after them.", "structure": {"cell": {"a": 6.822, "b": 12.063, "c": 6.68, "beta": 109.79}, "sites": [["Y", "4g", 0, 0.3318, 0], ["Sc", "2a", 0, 0, 0], ["Sc", "2d", 0, 0.5, 0.5], ["Se", "4i", 0.25, 0, 0.743], ["Se", "8j", 0.244, 0.156, 0.2535]], "relaxed_in": "r²SCAN+rVV10", "starting_structure": "a calculated one from the Alexandria database"}, "values": {"host_band_gap_eV": 1.44, "stable_charges": [3, 2, 1, 0], "further_charges_may_be_stable": true, "transition_levels": [{"charges": "+3/+2", "above_valence_band_eV": null, "below_conduction_band_eV": null}, {"charges": "+2/+1", "above_valence_band_eV": null, "below_conduction_band_eV": null}, {"charges": "+1/0", "above_valence_band_eV": null, "below_conduction_band_eV": null}]}, "ground_state": {"method": "r²SCAN+rVV10", "program": "our DFT code", "energy_above_hull_meV_per_atom": 25, "magnetic_order": "none"}, "notes_on_the_results": {"notes": ["VASP then ran HSE06 on three of the defect's structures and on the perfect cell, with the atoms held. Those are the states that were stable in r²SCAN or might become so, with any other spin that lay lowest in PBEsol but that neither of the two could hold, and the hybrid hasn't tested any other charge. The valence-band top is the perfect cell's highest level, moved by r²SCAN's step from its k-point to the true top, and the gap of 1.4 eV is HSE06's by our DFT code.", "A carrier is widely spread in the hybrid. In so small a cell its exchange with itself and the size correction then make its level too deep, so that isn't settled.", "As the Fermi level rises through the gap, the defect's charge goes from +3 to +2, then +1, then 0. (+3/+2) isn't settled, and came out 1.21 eV above the valence-band top and 0.23 eV below the conduction-band bottom. (+2/+1) isn't settled, and came out 1.42 eV above the valence-band top and 0.02 eV below the conduction-band bottom. (+1/0) is shallow: no supercell had that charge, and a hydrogen-like model with a calculated band mass of 0.42 free-electron masses binds it by roughly 0.013 eV. No negative state was found to be stable in the gap.", "Counting from the valence-band top, the study from r²SCAN+rVV10's energies, in the same gap, has (+3/+2) at 1.26 eV; (+2/+1) not settled; (+1/0) not settled. Not all of that study's levels are settled.", "At a charge of +3, it has 6 Se at 2.70 to 2.76 Å. At a charge of +2, with one unpaired electron and 36% of the atoms' spin on two Sc, it has 6 Se at 2.69 to 2.78 Å. At a charge of +1, it has 6 Se at 2.69 to 2.80 Å.", "At a charge of +2 and +1 a carrier has a wide orbital, which in so small a cell gains up to 0.10 eV too much by exchange with itself, so it may be bound that much less.", "Where Sc has a partly filled d or f shell, its levels are less sure, since its structures and spins come from semilocal functionals, and a hybrid too can misplace such a shell. No run was made at a charge of 0, so a deeper state there isn't ruled out. No run was made at a negative charge, since the search stops where PBEsol shows no level of the defect's own for more electrons, so such a state isn't ruled out.", "The remaining notes are on the crystal's structure and ground state.", "At its size, the gap in r²SCAN+rVV10 is typically 20 to 40% too narrow, by our tests, and can be under half the real one."], "on_the_method": {"known_error": "This sort of defect wasn't checked systematically, but donors' levels deeper than 0.1 eV were 0.3 eV from measured ones on average, and anion vacancies' 0.5 eV."}}, "run_times": {"this_property": ["Our DFT code, r²SCAN single point, 2 runs (10 atoms): 8 s (36 k-points) and 21 s (180 k-points) on 4 vCPUs (AMD EPYC).", "Our DFT code, r²SCAN single point with band energies, 3 runs (10 atoms): from 12 s (80 k-points, bands at 4 k-points) to 25 s (36 k-points, bands at 68 k-points) on 4 vCPUs (AMD EPYC), summing to 50 s.", "Our DFT code, HSE06 single point (10 atoms, 4×4×4 k-mesh): 78 s on 16 vCPUs (AMD EPYC).", "Our DFT code, r²SCAN DFPT Γ-point phonons, permittivity and Born charges with their ground state (10 atoms, 4×4×4 k-mesh, further k-points of its own for the field's response): 65 s on 16 vCPUs (AMD EPYC).", "pydefect, finite-size charge corrections, 13 runs: 2 to 3 s each on 4 vCPUs, summing to 31 s.", "Its runs, timed or not, include those on the perfect crystal, and the semilocal search for the defect's structures."]}}